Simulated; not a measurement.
{"formula": "C2H8BiGeNS4", "space_group": "P2_1", "property": "refractive index and optical absorption", "method": {"name": "r²SCAN+rVV10 by independent particles, moved to HSE06's gap, without excitons, local fields, phonons or spin–orbit coupling", "program": "dft", "known_error": "In our tests on 54 crystals with direct gaps over 1.2 eV, it missed the refractive index measured below the gap by 3% on average, while Abbe numbers were about a quarter too high, and absorption near the edge was often only half the measured."}, "notes": ["Local fields would lower the index and the absorption most for light polarised perpendicular to its layers. In our tests on four layered semiconductors, that index less the one within the layers was 0.2 to 0.6 too high, so a large birefringence may be half the real one, and a small one many times too small or of the wrong sign. If p, d or f levels of Bi form a band edge, spin–orbit coupling mixes them, which can brighten a weak or forbidden transition, though not one that parity forbids, and can shrink the spread between polarisations.", "The onsets share the error of HSE06's gap. In our tests on 56 compounds of Tl, Pb or Bi, HSE06 without spin–orbit coupling missed the measured gap by 0.5 eV on average, and was usually too wide.", "Coordinates of k are in the reciprocal axes of the conventional cell.", "The remaining notes are on the crystal's structure and ground state.", "Without spin–orbit coupling, the gap in r²SCAN+rVV10 of a compound of Pb, Bi or Po can be far wider than the real one, as it is in PbTe and Bi₂Te₃.", "With spin–orbit coupling a gap in r²SCAN+rVV10 is usually too narrow, so it needn't be nearer the real one than the gap without."], "caution": "Some of these results are doubtful; see the notes after them.", "values": {"refractive_index_at_long_wavelengths": 2.32, "electronic_permittivity": 5.4, "refractive_index_at_589_nm": 2.48, "refractive_index_at_589_nm_by_polarisation": {"nearly perpendicular to the ab plane": 2.39, "at 7° from a": 2.52, "along b": 2.53}, "birefringence_at_long_wavelengths": 0.087, "birefringence_at_589_nm": 0.138, "abbe_number": 10, "onset_of_direct_absorption_at_1_per_μm_eV": 3.0, "onset_above_band_gap_eV": 0.15, "onset_of_direct_absorption_at_10_per_μm_eV": 3.54, "direct_absorption_at_589_nm_per_μm": 0, "efficiency_of_an_ideal_solar_cell_0.5_μm_thick_by_direct_absorption_percent": 4.1}, "structure": {"cell": {"a": 6.663, "b": 6.853, "c": 10.616, "beta": 106.26}, "sites": [["N", "2a", 0.1873, -0.0084, 0.3591], ["H", "2a", -0.0143, 0.1968, 0.4054], ["H", "2a", 0.033, 0.4556, 0.5349], ["H", "2a", 0.1404, 0.5113, 0.7052], ["H", "2a", 0.1743, 0.8492, 0.3222], ["H", "2a", 0.2176, 0.0811, 0.2882], ["H", "2a", 0.3656, 0.1456, 0.5241], ["H", "2a", 0.3506, 0.8899, 0.5471], ["H", "2a", 0.5104, -0.0158, 0.4507], ["Bi", "2a", 0.2644, 0.0789, 0.958], ["Ge", "2a", 0.2843, 0.5006, 0.1564], ["C", "2a", 0.0152, 0.5421, 0.617], ["C", "2a", 0.3664, 1.0033, 0.4786], ["S", "2a", 0.073, 0.5396, 0.2798], ["S", "2a", 0.0939, 0.4411, 0.9493], ["S", "2a", 0.4827, 0.2393, 0.1978], ["S", "2a", 0.4888, 0.7587, 0.1698]], "relaxed_in": "r²SCAN+rVV10", "starting_structure": "a calculated one from the Materials Project"}, "ground_state": {"method": "r²SCAN+rVV10", "program": "dft", "energy_above_hull_meV_per_atom": 24, "magnetic_order": "none"}, "notes_on_the_results": {"notes": ["Every transition is moved up by 0.50 eV, which makes the least direct gap 3.00 eV, as in HSE06. The band gap in HSE06 is 2.84 eV, and without phonons nothing is absorbed between the two.", "The transition across r²SCAN+rVV10's least direct gap, at a point near k = (0.42, 0.13, −0.58), is weak: its Kane energy 2|p|²/m is 0.19 eV, as a mean over polarisations. The first transition at that point whose mean Kane energy is 1 eV or more lies 0.93 eV higher.", "Some polarisation reaches 1 per μm at 3.00 eV, and at 3.22 eV all of them do, a spread of 0.22 eV. The first polarisation lies at 7° from a and the last nearly perpendicular to the ab plane, 90° apart.", "Up to 10 eV, the mean ε₂, smoothed by 0.1 eV, has peaks of 7.2 at 4.3 eV, 7.7 at 5.2 eV and 5.5 at 7.0 eV.", "Sunlight (AM1.5G) offers 2.8 mA/cm² above the band gap of 2.84 eV, of which a film 500 nm thick on a mirror, with no reflection at its front, absorbs 1.8 by direct transitions. With only the radiative loss of a perfect absorber with that gap, a film's efficiency would be 4.1%.", "Spin–orbit coupling, which is left out, narrows the least direct gap by 0.51 eV, and may move the onsets by as much. The Abbe number would be lower, with the edge so near to blue light. A solar cell's efficiency could be far from this one."]}, "run_times": {"this_property": ["HSE06 single point with band energies (34 atoms, 24 k-points, bands at 7 k-points): 73 s on 16 vCPUs (AMD EPYC).", "r²SCAN+rVV10 single point with independent-particle optics, 2 runs (34 atoms, 36 k-points): 30 s (1 k-point for the optics, 48 empty bands) and 7.8 min (100 empty bands, k·p interpolation between the k-points) on 16 vCPUs (AMD EPYC).", "Together these used 2.5 vCPU-hours."]}}